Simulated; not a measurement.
{"film": "amorphous Ga–Zn oxide (Ga:Zn = 2:1)", "defect": "one H in an oxygen vacancy", "method": "Plane-wave PAW DFT in VASP 6.6.1, with the potentials In_d, Ga_d_GW, Zn, O and H, at 450 eV, in a periodic amorphous cell of about 72 metal atoms, made self-consistent at the one k-point (¼, ¼, ¼). Each run begins with a rough one in PBEsol, which in a charged cell gives a BRMIX warning, as it starts from neutral atoms. Every run is a single point at a structure that r²SCAN relaxed in our DFT code, in a cell that a learned potential had quenched. A defect's structure is a minimum from a search about one site. It needn't be the lowest there, nor its charge the stable one. The cell has one defect for about 100 O, and a uniform background cancels any charge. Its O are matched to the perfect film's by the least movement, which also names any vacant site, and a distance from the defect is from the nearest of that site and its H. r²SCAN and LAK are meta-GGAs, and HSE06 is a screened hybrid. A quadrupole coupling, as NMR sees it, is C_Q = eQV_zz/h, where V_zz is the largest principal value in size of the electric field gradient at the nucleus, with the atoms at rest and no spin. η is that tensor's asymmetry, from 0 to 1, and near 1 the sign of C_Q means little. Q is 2.85783 for ²H, −25.58 for ¹⁷O, 772 for ¹¹⁵In, 107 for ⁷¹Ga and 122 for ⁶⁷Zn, in mb (Pyykkö, Mol. Phys. 116, 1328, 2018), the last good to 8%. The cores are frozen, so their polarisation is left out. The atoms described are any H, any hydroxyl's O, the nearest metal to any H on metal and, where electrons are trapped, the nearby metal or pair of metals whose spheres gain most s electrons in r²SCAN. Beside an H, those must also match the metals that hold the electrons in our DFT code. If that leaves no O or no metal, the most changed one is added, which is that within 4 Å whose 1s level the defect moves most, up or down. In, Ga and Zn count as bonded to O within 2.65, 2.35 and 2.5 Å, and to H within 2.45, 2.2 and 2.25, and H to O within 1.3.", "film's_making": "The film is modelled by 8 cubic, periodic and stoichiometric cells of 168 atoms, with no surface and no hydrogen of their own. A learned potential cooled each from a melt, at 10 K/ps from 1,900 to 700 K, at no pressure. r²SCAN relaxed the cells to zero pressure, though a cube keeps a shear stress of about 1 GPa, and aged them: it put a vacancy (neutral, and +2) or a proton at each O, or a hydride beside each metal atom, relaxed, undid that and relaxed again, and kept any form that was over 0.04 eV lower with no O–O or metal–metal bond. A wider search can still find lower ones. A sputtered or ALD film isn't made so, and its structure may differ.", "known_errors": "Against PySCF's r²SCAN with all electrons in 11 small molecules, the gradients at In, Ga and Zn were on average 10 to 12% too small with the usual potentials, and 2 to 4% with semicore ones, which free the next s and p shells. With either they were about 4% too small at O, and 3% too large at H. In four cells of amorphous InGaZnO₄, semicore potentials raised In's by 10%, Ga's by 9% and Zn's by 4%. No value here is corrected for that. In five defects' cells with the usual potentials, a cutoff of 600 eV or four k-points moved an element's in r²SCAN by under 1% on average. No larger cell was tried, and no second code has repeated a film.", "lab_check": "Against seven measured couplings of Zn, Ga and O in crystalline oxides and hydroxides, r²SCAN's median miss was 20%, which misses our bar of 15%, LAK's 20% and HSE06's 18%. r²SCAN's were 20 to 26% too small at three Ga, 43% at the one Zn, and up to 17% too large at three O. With semicore potentials, which we tried afterwards, its median miss was 18%. We found none at In or H, or in a film.", "series": "Quadrupole couplings: single H atoms in oxygen vacancies in amorphous Ga–Zn oxide (Ga:Zn = 2:1)", "cell": {"name": "cell 7, site 140", "atoms_with_no_defect": "Ga48 Zn24 O96", "side_Å": 12.9, "film's_density_g/cm³": 5.08}, "charge": "−1", "hydrogen_is": "H on metal", "metals_about_the_vacant_site_in_the_perfect_film": "Ga3", "atoms_within_4_Å_of_the_defect_or_described_below,_by_their_numbers_in_this_cell,_xyz_in_Å": "the vacant site: 1.05 -0.60 0.81; H 167: 0.00 0.00 0.00; Ga 45: 2.04 0.17 0.04; Ga 14: -0.96 -1.10 0.54; Ga 18: 1.98 -0.74 2.28; O 76: -1.70 -1.25 -1.24; Ga 32: -1.37 0.38 -2.18; O 99: 1.69 2.00 -0.24; O 72: -1.62 1.84 -1.02; O 147: 0.64 -1.41 3.39; O 105: -1.69 -0.44 2.14; O 78: 2.16 -0.60 -1.73; O 141: -0.60 -2.89 0.90; O 104: 0.22 1.12 -2.68; Zn 57: 0.15 2.69 -1.35; O 101: 3.99 0.02 0.33; O 137: 3.45 -1.93 2.35; O 94: 2.48 0.83 3.22; Zn 70: -0.17 -3.18 2.96; Ga 17: 4.44 -1.73 0.84; Ga 25: 2.63 -2.38 -1.89; Ga 40: -0.80 -0.26 3.96; Ga 16: 1.92 0.71 -3.08; O 131: -3.80 0.41 0.43; Ga 12: -3.36 1.90 -0.59; O 144: 1.24 -3.55 -1.75", "about_this_form": ["Its H is bonded as at charge +1, and metals nearby trap the two further electrons. Except in Ga-rich films with no In, such forms nearly always lie over their site's form at +1 in HSE06, even with the Fermi level at the conduction edge."], "nuclei": [{"nucleus": "²H of atom 167", "is": "an H on metal", "neighbours_(and_how_many_O_each_metal_has)": "Ga at 1.56 Å (3 O), Ga at 2.05 Å (3 O); nearest O at 2.45 and 2.63 Å", "C_Q_MHz": {"r²SCAN": 0.083, "LAK": 0.087, "HSE06": 0.084}, "η": {"r²SCAN": 0.14, "LAK": 0.15, "HSE06": 0.14}}, {"nucleus": "¹⁷O of atom 101", "is": "the most changed O within 4 Å", "neighbours_(and_how_many_O_each_metal_has)": "Ga at 1.79 Å (4 O), Ga at 1.88 Å (4 O), Ga at 1.98 Å (3 O)", "from_the_defect_Å": 3.05, "in_the_perfect_film": "Ga at 1.82 Å (4 O), Ga at 1.87 Å (4 O), Ga at 1.91 Å (4 O)", "moved_from_there_Å": 0.26, "in_the_perfect_film_in_r²SCAN": {"C_Q_MHz": 6.06, "η": 0.38}, "C_Q_MHz": {"r²SCAN": 5.69, "LAK": 5.36, "HSE06": 5.84}, "η": {"r²SCAN": 0.23, "LAK": 0.23, "HSE06": 0.24}}, {"nucleus": "⁷¹Ga of atom 14", "is": "the nearest metal to an H on metal", "neighbours": "O at 1.86, 1.88 and 1.94 Å; H at 1.56 Å; nearest metal Ga at 3.13 Å", "from_the_defect_Å": 1.56, "in_the_perfect_film": "O at 1.82, 1.86, 1.88 and 1.92 Å; nearest metal Ga at 3.15 Å", "moved_from_there_Å": 0.37, "in_the_perfect_film_in_r²SCAN": {"C_Q_MHz": -14.9, "η": 0.28}, "C_Q_MHz": {"r²SCAN": 29.0, "LAK": 29.2, "HSE06": 29.7}, "η": {"r²SCAN": 0.87, "LAK": 0.87, "HSE06": 0.87}}, {"nucleus": "⁷¹Ga of atom 18", "is": "a metal with a share of the trapped electrons", "neighbours": "O at 1.87, 1.89 and 1.91 Å; nearest metal Ga at 2.42 Å", "from_the_defect_Å": 1.74, "in_the_perfect_film": "O at 1.83, 1.83, 1.87 and 1.89 Å; nearest metal Ga at 3.09 Å", "moved_from_there_Å": 0.26, "s_electrons_gained_in_r²SCAN": 0.11, "in_the_perfect_film_in_r²SCAN": {"C_Q_MHz": -9.9, "η": 0.85}, "C_Q_MHz": {"r²SCAN": -18.0, "LAK": -19.6, "HSE06": -19.2}, "η": {"r²SCAN": 0.43, "LAK": 0.39, "HSE06": 0.42}}, {"nucleus": "⁷¹Ga of atom 45", "is": "a metal with a share of the trapped electrons", "neighbours": "O at 1.88, 1.93 and 1.98 Å; H at 2.05 Å; nearest metal Ga at 2.42 Å", "from_the_defect_Å": 1.47, "in_the_perfect_film": "O at 1.82, 1.85, 1.86 and 1.87 Å; nearest metal Ga at 2.94 Å", "moved_from_there_Å": 0.43, "s_electrons_gained_in_r²SCAN": 0.11, "in_the_perfect_film_in_r²SCAN": {"C_Q_MHz": -14.5, "η": 0.68}, "C_Q_MHz": {"r²SCAN": -24.2, "LAK": -25.7, "HSE06": -25.6}, "η": {"r²SCAN": 0.54, "LAK": 0.53, "HSE06": 0.55}}], "other_atoms_within_4_Å": {"columns": "the atom (and its neighbours), its distance from the defect in Å, C_Q in MHz in the perfect film in r²SCAN, the same here in r²SCAN, LAK and HSE06, and η here in r²SCAN", "rows": ["O 76 (Ga3) 2.45 6.31 5.24 4.87 5.42 0.59", "Ga 32 (4 O) 2.60 15.2 14.3 14.3 14.9 0.88", "O 99 (Ga2Zn) 2.63 6.73 6.49 6.09 6.69 0.31", "O 72 (Ga2Zn) 2.65 4.96 5.42 5.00 5.62 0.27", "O 147 (Ga2Zn2) 2.74 3.59 2.98 2.86 3.10 0.56", "O 105 (Ga3) 2.76 5.88 5.77 5.40 5.98 0.54", "O 78 (Ga3) 2.77 6.59 6.86 6.41 7.05 0.04", "O 141 (GaZn3, was GaZn2) 2.82 -3.68 -3.03 -2.90 -3.14 0.78", "O 104 (Ga2Zn) 2.92 -4.83 4.83 4.61 -5.00 0.99", "Zn 57 (4 O) 3.01 -19.3 17.2 17.7 17.6 0.89", "O 137 (Ga2Zn) 3.14 5.52 4.84 4.49 5.04 0.80", "O 94 (Ga2Zn) 3.15 5.57 5.36 5.03 5.52 0.43", "Zn 70 (4 O) 3.57 22.3 17.1 17.5 17.5 0.43", "Ga 17 (4 O) 3.57 -21.6 -17.9 -17.9 -18.8 0.22", "Ga 25 (4 O) 3.60 -10.7 -11.7 -11.7 -12.2 0.72", "Ga 40 (5 O) 3.67 -19.0 -19.6 -19.8 -20.6 0.33", "Ga 16 (4 O) 3.70 -20.3 -22.7 -22.5 -23.4 0.51", "O 131 (Ga2Zn) 3.84 5.05 4.94 4.69 5.06 0.43", "Ga 12 (4 O) 3.90 -17.4 -18.0 -18.1 -18.9 0.57", "O 144 (Ga2Zn) 3.91 5.01 5.04 4.61 5.24 0.25"]}, "run_times": ["r²SCAN ground state, with core levels and field gradients, in VASP, 2 runs (168 atoms): 568 to 630 s each on 16 vCPUs (AMD EPYC).", "LAK ground state, with core levels and field gradients, in VASP (168 atoms): 795 s on 16 vCPUs (AMD EPYC).", "HSE06 ground state, with core levels and field gradients, in VASP (168 atoms): 3,650 s on 16 vCPUs (AMD EPYC)."]}